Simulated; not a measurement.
{"formula": "Zr8Sn2Sb", "space_group": "C2/m", "property": "electric field gradients and quadrupole couplings", "method": {"name": "r²SCAN", "program": "dft", "known_error": "In our tests on 74 crystals, 83 quadrupole couplings of various elements lay typically 10% from the measured ones, and within 25% four times in five, though small ones can be far off."}, "notes": ["The gradients are for atoms at rest. Vzz is the tensor's principal value of largest size. A coupling is the size of eQVzz/h, for the isotope's tabulated quadrupole moment Q (Stone, IAEA, INDC(NDS)-0833, 2021). A site's number counts its element's sites in the structure's order.", "Spin–orbit coupling is left out, which can move the gradients at and beside Sn and Sb. In our tests it moved some heavy elements' by next to nothing, and Bi's in Bi₂Se₃ by over half."], "caution": "Some of these results are doubtful; see the notes after them.", "structure": {"cell": {"a": 15.736, "b": 4.526, "c": 7.497, "beta": 111.68}, "sites": [["Zr", "4i", 0.0912, 0, 0.4438], ["Zr", "4i", 0.1785, 0, 0.916], ["Zr", "4i", 0.3521, 0, 0.7944], ["Zr", "4i", 0.4579, 0, 0.2498], ["Sn", "4i", 0.2863, 0, 0.3465], ["Sb", "2a", 0, 0, 0]], "relaxed_in": "r²SCAN", "starting_structure": "a calculated one from the Alexandria database"}, "values": {"sites": {"Zr1": {"Vzz_1e21_V_per_m2": 4.96, "asymmetry": 0.18, "isotope": "91Zr", "quadrupole_coupling_size_MHz": 21.1, "highest_NQR_line_MHz": 6.29}, "Zr2": {"Vzz_1e21_V_per_m2": 2.57, "asymmetry": 0.92, "isotope": "91Zr", "quadrupole_coupling_size_MHz": 10.9, "highest_NQR_line_MHz": 2.93}, "Zr3": {"Vzz_1e21_V_per_m2": -12.4, "asymmetry": 0.15, "isotope": "91Zr", "quadrupole_coupling_size_MHz": 53.0, "highest_NQR_line_MHz": 15.8}, "Zr4": {"Vzz_1e21_V_per_m2": -4.61, "asymmetry": 0.39, "isotope": "91Zr", "quadrupole_coupling_size_MHz": 19.6, "highest_NQR_line_MHz": 5.73}, "Sn": {"Vzz_1e21_V_per_m2": 6.82, "asymmetry": 0.03}, "Sb": {"Vzz_1e21_V_per_m2": -5.26, "asymmetry": 0.72, "Vzz_axis": "at 41° to its shortest bond (to Zr)", "isotope": "121Sb", "quadrupole_coupling_size_MHz": 69.0, "highest_NQR_line_MHz": 19.1}}}, "ground_state": {"method": "r²SCAN", "program": "dft", "energy_above_hull_meV_per_atom": 110, "magnetic_order": "none"}, "notes_on_the_results": {"notes": ["By Löwdin's projections, Sb's p orbital along the axis of Vzz holds 1.25 electrons, and the two across it 1.22 each on average. These counts move charge from anions to cations, so they compare only between sites with like neighbours, and to about 0.03 electron. In our tests an imbalance of under 0.2 electron followed the gradient poorly.", "At Zr1, Zr2, Zr3, Zr4 and Sn, a coarser mesh of k-points may change the gradient by up to a quarter, or by 0.04 × 10²¹ V/m² where it is small.", "Where the asymmetry is near 1, Vzz's sign and axis say little."]}, "run_times": {"this_property": ["r²SCAN single point with electric field gradients, 2 runs (11 atoms): 12 s (432 k-points) and 17 s (972 k-points) on 16 vCPUs (AMD EPYC).", "r²SCAN single point (11 atoms, 432 k-points): 20 s on 16 vCPUs (AMD EPYC).", "Together these used 13 vCPU-minutes."]}}